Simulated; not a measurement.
{"formula": "C7H5N5", "space_group": "P2_1/m", "property": "Bader charges", "method": {"name": "r²SCAN+rVV10, with Bader's analysis of the density", "program": "our DFT code", "known_error": "In our tests on over 100 crystals, our DFT code's and VASP's mean charges of an element differed by 0.01 e in the median, and by about 0.3 e at most, in perchlorates, where our DFT code's match a calculation with all the electrons."}, "notes": ["Sites are numbered by element in the order of the structure's list, and are given only where an element's atoms differ by 0.05 e or more.", "A Bader charge is not an oxidation state: in a salt it's usually smaller, and in an alloy it also counts how the atoms share the space.", "Our own script averages the atoms' charges, and gives any maximum of the density on a bond between two like atoms of a non-metal or metalloid to those atoms.", "The remaining notes are on the crystal's structure and ground state.", "In a crystal of molecules, the gap in r²SCAN+rVV10 was typically 35 to 45% narrower than by G₀W₀ in our tests."], "values": {"mean_charges_e": {"C": 0.69, "H": 0.11, "N": -1.09}, "charges_of_unlike_sites_e": {"C1": 1.05, "C2": 0.95, "C3": 0.66, "C4": 0.14, "C5": 1.55, "C6": 0.51, "C7": -0.01, "H1": 0.16, "H2": 0.15, "H3": 0.1, "H4": 0.08, "N1": -0.72, "N2": -1.28, "N3": -1.27, "N4": -0.93, "N5": -1.23}, "mean_basin_volumes_Å3": {"C": 8.6, "H": 6.0, "N": 16.1}}, "structure": {"cell": {"a": 6.898, "b": 6.096, "c": 8.152, "beta": 95.74}, "sites": [["C", "2e", 0.0002, 0.25, 0.1324], ["C", "2e", 0.4415, 0.25, 0.5701], ["C", "2e", 0.4332, 0.25, 0.8668], ["C", "2e", 0.544, 0.25, 0.7293], ["C", "2e", 0.7032, 0.25, 0.0447], ["C", "2e", 0.7459, 0.25, 0.7523], ["C", "2e", 0.8825, 0.25, 0.6241], ["H", "2e", 0.1328, 0.25, 0.2157], ["H", "2e", 0.2754, 0.25, 0.8462], ["H", "2e", 0.8056, 0.25, 0.5008], ["H", "4f", 0.0225, 0.6061, 0.3606], ["N", "2e", 0.0087, 0.25, 0.9703], ["N", "2e", 0.3468, 0.25, 0.4447], ["N", "2e", 0.509, 0.25, 0.0213], ["N", "2e", 0.8183, 0.25, 0.9127], ["N", "2e", 0.8204, 0.25, 0.1845]], "relaxed_in": "r²SCAN+rVV10", "starting_structure": "a measured one from the Crystallography Open Database"}, "ground_state": {"method": "r²SCAN+rVV10", "program": "our DFT code", "energy_above_hull_meV_per_atom": 272, "magnetic_order": "none"}, "notes_on_the_results": {"notes": ["The remaining notes are on the crystal's structure and ground state.", "Its volume ends 8% smaller than in the measured structure from which it began. The calculation leaves out thermal and zero-point expansion."]}, "run_times": {"this_property": ["Our DFT code, r²SCAN+rVV10 single point with Bader charges (34 atoms, 120 k-points): 20 s on 16 vCPUs (AMD EPYC)."]}}